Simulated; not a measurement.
{"formula": "Li2AgCuBr4", "space_group": "Pmn2_1", "property": "effective masses", "method": {"name": "r²SCAN+rVV10 without spin–orbit coupling or phonons, as the bare bands' conductivity masses, averaged over each edge's carriers at 300 K", "program": "The DFT code and BoltzTraP2 26.3.1"}, "notes": ["A carrier's mass is the harmonic mean over directions.", "The distance to the next band is the least at one k-point, among the states within 0.1 eV of the edge.", "The remaining notes are on the crystal's structure and ground state.", "r²SCAN binds monovalent Cu in halides too weakly against divalent Cu and the metal, by 0.3 to 0.5 eV for each Cu atom in our tests against measurement. So it makes the real CuCl, CuBr and CuI unstable, and halides with less Cu too stable.", "r²SCAN+rVV10 puts Cu's and Ag's filled d levels too high, so such a compound's gap is typically 1 to 2 eV too narrow, and can close."], "caution": "Some of these results are doubtful; see the notes after them.", "structure": {"cell": {"a": 8.37, "b": 7.067, "c": 6.75}, "sites": [["Li", "4b", 0.2483, 0.1713, 0], ["Ag", "2a", 0, 0.3295, 0.4945], ["Cu", "2a", 0, 0.679, 0.994], ["Br", "2a", 0, 0.3467, 0.0968], ["Br", "2a", 0, 0.6877, 0.6341], ["Br", "4b", 0.2339, 0.8393, 0.1293]], "relaxed_in": "r²SCAN+rVV10", "starting_structure": "a calculated one from the Alexandria database"}, "values": {"electron_mass_mₑ": 0.33, "electron_masses_by_direction_mₑ": {"along a": 0.31, "along c": 0.33, "along b": 0.36}, "electron_density_of_states_mass_mₑ": 0.33, "effective_density_of_conduction_states_at_300_K_per_cm3": 4.7e+18, "conduction_bottom_at": "Γ", "distance_to_the_next_conduction_band_eV": 1.38, "hole_mass_mₑ": 5.1, "hole_masses_by_direction_mₑ": {"along a": 2.3, "along c": 9.3, "along b": 19}, "hole_density_of_states_mass_mₑ": 5.2, "effective_density_of_valence_states_at_300_K_per_cm3": 3e+20, "valence_top_at": "Γ", "distance_to_the_next_valence_band_eV": 0.0}, "ground_state": {"method": "r²SCAN+rVV10", "program": "dft", "energy_above_hull_meV_per_atom": 43, "magnetic_order": "none"}, "notes_on_the_results": {"notes": ["The gap of these bands, 1.98 eV, is well under HSE06's with spin–orbit coupling, 3.32, so their edges may be other states than the real ones, or have other shapes."], "on_the_method": {"known_error": "We have no test on bands as narrow as its holes', whose masses depend strongly on the functional, and whose real carriers often hop as small polarons."}}, "run_times": {"this_property": ["r²SCAN+rVV10 single point with band energies, 5 runs (16 atoms, 36 k-points): from 10 s (bands at 36 k-points) to 30 s (bands at 320 k-points) on 16 vCPUs, summing to 96 s.", "r²SCAN+rVV10 single point with band energies (16 atoms, 36 k-points, bands at 5 k-points): 19 s on 4 vCPUs (Intel Xeon).", "BoltzTraP2, band interpolation and Boltzmann transport (16 atoms, 9 bands, 198 irreducible k-points): 10 s on 4 vCPUs (AMD EPYC).", "Together these used 28 vCPU-minutes."]}}